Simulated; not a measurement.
{"formula": "La2Co2Al", "space_group": "C2/c", "property": "magnetic ground state among collinear orders", "method": {"name": "r²SCAN", "program": "dft", "known_error": "On metals of V to Ni other than oxides and halides in our tests, it told rightly whether a magnet has a net moment or is an antiferromagnet in 82 of 96, made strong magnets' net moments 14% too large on average, and gave moments to 13 of 22 that have no magnetic order. Its competing phases and elements may have used any of our builds. Put on one zero, their energies agreed within 0.13 meV per atom in nine of ten, but about one magnetic run in fifty ended in another state."}, "notes": ["The moments are spins alone, and a site's is that within a sphere whose radius is about 0.4 of its atom's shortest bond.", "r²SCAN puts the magnetic metals Cr, Fe and Co too low in energy beside many of their compounds, so one that has been made can seem unstable, most of all where that element is among its competing phases.", "Plain r²SCAN's moments in the antiferromagnetic metals that we tested were about right where the measured ones are large, but 1 to 2 μB too high where those are about 2 μB or less. Plain r²SCAN also gives moments, small or large, to many metals that have no magnetic order."], "caution": "Some of these results are doubtful; see the notes after them.", "structure": {"cell": {"a": 9.517, "b": 5.791, "c": 7.835, "beta": 105.07}, "sites": [["La", "8f", 0.1448, 0.1465, 0.1481], ["Co", "8f", 0.1439, 0.3515, 0.5105], ["Al", "4e", 0, 0.6174, 0.25]], "relaxed_in": "r²SCAN", "starting_structure": "a calculated one from the Alexandria database"}, "values": {"magnetic_order": "antiferromagnetic", "kind_of_order_is_decided_in_this_method": true, "net_moment_μB_per_formula_unit": 0.0, "site_moments_μB": {"Co": [1.08, -1.08]}, "list_of_orders": [{"order": "the ground state's order (spins opposed in none of the Co–Co pairs at 2.39 Å, all at 3.20 Å, none at 4.26 Å and all at 4.28 Å)", "energy_meV_per_magnetic_atom": -7.9}, {"order": "parallel spins", "energy_meV_per_magnetic_atom": 0}, {"order": "spins opposed in none of the Co–Co pairs at 2.39 Å, half at 3.20 Å, none at 4.26 Å and half at 4.28 Å", "energy_meV_per_magnetic_atom": 1.3}, {"order": "spins opposed in none of the Co–Co pairs at 2.39 Å, none at 3.20 Å, all at 4.26 Å and all at 4.28 Å", "energy_meV_per_magnetic_atom": 3.1}, {"order": "spins opposed in all of the Co–Co pairs at 2.39 Å, none at 3.20 Å, all at 4.26 Å and all at 4.28 Å (0.4 μB on Co)", "energy_meV_per_magnetic_atom": 63}]}, "ground_state": {"method": "r²SCAN", "program": "dft", "energy_above_hull_meV_per_atom": 117}, "notes_on_the_results": {"notes": ["By their coarse meshes of k-points, the list's energies can be several meV off.", "Learned potentials relaxed some other structures of this formula and put them higher, and DFT didn't calculate them, so one may still be lower.", "Spins are parallel out to 2.38 Å, and opposed in all of the Co–Co pairs at 3.20 Å and in 2/3 at 4.28 Å. The spins form (1 0 −1) layers 1.6 to 1.8 Å apart, two up and two down.", "This is the lowest state found from 13 collinear starts. The list's distances and energies, per Co, are from rougher runs with fewer k-points, on the structure relaxed from parallel spins. With the two compared states relaxed and with the full k-points, this state lies 10.0 meV per Co below parallel spins. The list leaves out further states, from +3.8 up."]}}